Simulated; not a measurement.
{"formula": "AgCrP2S6", "space_group": "P2/c", "property": "Bader charges", "method": {"name": "r²SCAN+rVV10, with Bader's analysis of the density", "program": "our DFT code", "known_error": "In our tests on over 100 crystals, our DFT code's and VASP's mean charges of an element differed by 0.01 e in the median, and by about 0.3 e at most, in perchlorates, where our DFT code's match a calculation with all the electrons."}, "notes": ["Sites are numbered by element in the order of the structure's list, and are given only where an element's atoms differ by 0.05 e or more.", "A Bader charge is not an oxidation state: in a salt it's usually smaller, and in an alloy it also counts how the atoms share the space.", "Our own script averages the atoms' charges, and gives any maximum of the density on a bond between two like atoms of a non-metal or metalloid to those atoms.", "The remaining notes are on the crystal's structure and ground state.", "Without a U, the gap in r²SCAN+rVV10 of a compound with moments on an open d shell can be several times too narrow.", "r²SCAN+rVV10 can choose the wrong magnetic order, or give one to a crystal that really has none."], "values": {"mean_charges_e": {"Ag": 0.48, "Cr": 1.38, "P": 1.38, "S": -0.77}, "charges_of_unlike_sites_e": {"S1": -0.74, "S2": -0.76, "S3": -0.82}, "mean_basin_volumes_Å3": {"Ag": 18.2, "Cr": 9.8, "P": 10.6, "S": 25.6}}, "structure": {"cell": {"a": 6.763, "b": 10.6, "c": 5.877, "beta": 105.82}, "sites": [["Ag", "2e", 0, 0.0626, 0.25], ["Cr", "2e", 0, 0.4217, 0.25], ["P", "4g", 0.1695, 0.2536, 0.797], ["S", "4g", 0.2282, 0.4232, 0.9913], ["S", "4g", 0.2375, 0.2696, 0.4825], ["S", "4g", 0.2847, 0.1033, 0.9818]], "relaxed_in": "r²SCAN+rVV10", "starting_structure": "a measured one from the Crystallography Open Database"}, "ground_state": {"method": "r²SCAN+rVV10", "program": "our DFT code", "energy_above_hull_meV_per_atom": 0, "magnetic_order": "antiferromagnetic"}, "run_times": {"this_property": ["Our DFT code, r²SCAN+rVV10 single point with Bader charges (40 atoms, 48 k-points, spin-polarised): 77 s on 16 vCPUs (Intel Xeon)."]}}